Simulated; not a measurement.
{"formula": "Ni2InGeO6", "space_group": "P1", "property": "band gap", "method": {"name": "HSE06, without phonons or spin–orbit coupling", "program": "dft", "known_error": "In our tests on 44 magnetic insulators of 3d metals, HSE06 missed the measured gap, mostly an edge of absorption, by 0.7 eV on average, and was usually too wide."}, "notes": ["Whether the gap is direct is judged in the zone of the magnetic cell, which is twice as large as the crystal's primitive cell and folds its bands.", "HSE06 with spin–orbit coupling isn't set up here for magnets.", "Spin–orbit coupling, which is left out, may change this gap.", "The remaining notes are on the crystal's structure and ground state.", "r²SCAN+U can choose the wrong magnetic order, or give one to a crystal that really has none."], "values": {"band_gap_eV": 2.06, "gap_type": "indirect", "least_direct_gap_eV": 2.12, "band_gap_with_spin_orbit_eV": null, "sizes_of_the_largest_moments_within_atomic_spheres_μB": {"Ni": 1.67}}, "structure": {"cell": {"a": 4.993, "b": 5.043, "c": 5.401, "alpha": 62.63, "beta": 89.74, "gamma": 61.43}, "sites": [["Ni", "1a", 0, 0, 0], ["Ni", "1a", 0.4922, 0.0226, 0.4655], ["In", "1a", 0.2086, 0.5864, 0.6138], ["Ge", "1a", 0.6927, 0.6116, 0.0723], ["O", "1a", 0.0703, 0.1508, 0.253], ["O", "1a", 0.2958, 0.0766, 0.7996], ["O", "1a", 0.425, 0.506, 0.2722], ["O", "1a", 0.6251, 0.5116, 0.7882], ["O", "1a", 0.7895, 0.8068, 0.2593], ["O", "1a", 0.8809, 0.8331, 0.798]], "relaxed_in": "r²SCAN+U (U = 2.4 eV on Ni)", "starting_structure": "a calculated one from the Alexandria database"}, "ground_state": {"method": "r²SCAN+U", "program": "dft", "energy_above_hull_meV_per_atom": 76, "band_gap_eV": 0.71, "magnetic_order": "antiferromagnetic"}, "run_times": {"this_property": ["HSE06 single point with band energies (20 atoms, 40 k-points, bands at 7 k-points, spin-polarised): 82 s on 16 vCPUs (AMD EPYC)."]}}